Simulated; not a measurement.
{"formula": "Ag5Ni2F12", "space_group": "C2/m", "property": "band gap", "method": {"name": "HSE06, without phonons or spin–orbit coupling", "program": "dft", "known_error": "In our tests on 44 magnetic insulators of 3d metals, HSE06 missed the measured gap, mostly an edge of absorption, by 0.7 eV on average, and was usually too wide."}, "notes": ["The least direct gap is taken within one spin.", "HSE06's band edges were sought on its k-mesh, at points where the ground state's bands lie at or near their edges, and where its own levels pointed to a narrower gap. So a place that symmetry doesn't fix is usually taken from those bands, and is only rough.", "HSE06 can hold up moments and open a false gap in a compound that is really a metal, as many with one d electron or a mixed valence are.", "Coordinates of k are in the reciprocal axes of the conventional cell.", "The remaining notes are on the crystal's structure and ground state.", "r²SCAN+U can choose the wrong magnetic order, or give one to a crystal that really has none."], "caution": "The crystal's structure or ground state is in some doubt; see the notes after the results.", "structure": {"cell": {"a": 12.434, "b": 5.984, "c": 7.321, "beta": 105.37}, "sites": [["Ag", "2a", 0, 0, 0], ["Ag", "4i", 0.2917, 0, 0.6486], ["Ag", "4i", 0.3294, 0, 0.1265], ["Ni", "4h", 0, 0.2452, 0.5], ["F", "4i", 0.0354, 0, 0.3445], ["F", "4i", 0.4742, 0, 0.6637], ["F", "8j", 0.1341, 0.2407, 0.0471], ["F", "8j", 0.1606, 0.2651, 0.6477]], "relaxed_in": "r²SCAN+U (U = 2.4 eV on Ni)", "starting_structure": "a calculated one from the Alexandria database"}, "values": {"band_gap_eV": 1.46, "gap_type": "between opposite spins", "valence_top_at": "Γ", "conduction_bottom_at": "zone-boundary point k = (0.5, 0.5, −0.5)", "least_direct_gap_eV": 1.51, "least_direct_gap_at": "near k = (0.25, 0.48, 0.33)", "sizes_of_the_largest_moments_within_atomic_spheres_μB": {"Ni": 1.74, "Ag": 0.6}}, "ground_state": {"method": "r²SCAN+U", "program": "dft", "energy_above_hull_meV_per_atom": 32, "band_gap_eV": 0.37, "magnetic_order": "ferrimagnetic", "kind_of_order_is_decided_in_this_method": false}, "notes_on_the_results": {"notes": ["The valence top is in the majority spin, and the conduction bottom in the other.", "The remaining notes are on the crystal's structure and ground state.", "The magnetic order is undecided, since the lowest states are too close to rank with confidence.", "The gap depends on the order: in r²SCAN+U and on the same k-points, another state, with opposed spins and no net moment, has a gap that is 0.08 eV narrower."]}, "run_times": {"this_property": ["HSE06 single point with band energies (19 atoms, 30 k-points, bands at 9 k-points, spin-polarised): 75 s on 16 vCPUs (AMD EPYC)."]}}